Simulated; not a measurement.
{"formula": "Sr3TiRuO7", "space_group": "I4mm", "property": "surface energy and work function", "of": {"face": "(1 0 1)", "terminations": ["O, with Sr at 0.34 Å, O at 0.81 Å and TiO at 1.18 Å beneath it as cut", "Sr, with O at 0.37 Å, Sr at 0.70 Å, O at 1.16 Å and RuO at 1.54 Å beneath it as cut"]}, "method": {"name": "r²SCAN on a slab", "program": "dft", "known_error": "In our r²SCAN tests on four faces of Fe and Ni, work functions were 0.25 to 1.0 eV too low, and Fe's mean surface energy matched measurement; other magnets' are untested."}, "notes": ["The slab was started in the crystal's magnetic order, and no other was tried at the face.", "The surface stress is rough: in our test on one face of a metal, it went from 0.8 to 1.9 N/m with the mesh and the thickness.", "The moments are sizes, for each element's outermost atoms, however deep those lie. Each is within a sphere whose radius is about 0.4 of its atom's shortest bond, so a change in that bond at the face changes the value by that alone.", "The cut breaks 29.5 Sr–O (2.65 to 2.79 Å), 2.5 Ru–O (1.95 Å) and 2.5 Ti–O (1.95 Å) bonds per nm², for the two new faces together.", "The slab's two sides differ, so its energy and stress are their means, and any pair of numbers is in the order of the terminations.", "The slab is bare and stoichiometric. A learned potential (PET-OMat) chose its cut and starting positions, from which r²SCAN relaxed it, with its middle held. A reconstruction may have been missed, and no other thickness was tried.", "The remaining notes are on the crystal's structure and ground state.", "Without a U, r²SCAN can turn an insulating oxide or halide with moments into a metal.", "r²SCAN can give a metal moments that are too large, or that the real one lacks, and can choose the wrong order."], "caution": "The crystal's structure or ground state is in some doubt; see the notes after the results.", "values": {"mean_surface_energy_J_per_m2": 1.28, "work_function_eV": [3.73, 2.02], "mean_tensile_surface_stress_averaged_over_directions_N_per_m": 1.5, "outer_atoms_move_out_from_slab_middle_A": [{"O": -0.05}, {"Sr": -0.3}], "moment_within_spheres_of_topmost_atoms_μB": [{"Ru": 1.36}, {"Ru": 1.5}], "their_moment_within_spheres_in_the_crystal_μB": [{"Ru": 1.1}, {"Ru": 1.1}]}, "structure": {"cell": {"a": 3.906, "c": 20.438}, "sites": [["Sr", "2a", 0, 0, 0], ["Sr", "2a", 0, 0, 0.1831], ["Sr", "2a", 0, 0, 0.3695], ["Ti", "2a", 0, 0, 0.5864], ["Ru", "2a", 0, 0, 0.7816], ["O", "2a", 0, 0, 0.491], ["O", "2a", 0, 0, 0.6829], ["O", "2a", 0, 0, 0.8806], ["O", "4b", 0, 0.5, 0.0878], ["O", "4b", 0, 0.5, 0.2806]], "relaxed_in": "r²SCAN", "starting_structure": "a calculated one from the Materials Project", "slab": {"atoms": 36, "thickness_A": 11.5, "surface_cell": {"a": 3.91, "b": 10.59, "gamma": 100.6}}}, "ground_state": {"method": "r²SCAN", "program": "dft", "energy_above_hull_meV_per_atom": 6, "magnetic_order": "ferromagnetic", "kind_of_order_is_decided_in_this_method": false}, "notes_on_the_results": {"notes": ["Another cut of this face gives 1.17 J/m², as the mean of its two sides.", "Another cut of this face gives 1.25 J/m², as the mean of its two sides.", "The remaining notes are on the crystal's structure and ground state.", "The magnetic order is undecided, since the lowest states are too close to rank with confidence.", "The Ru ions lie on a symmetry axis and, by a rough count from the net moment, may have their d level partly filled, and no run started from a Jahn–Teller distortion that alternates from ion to ion. So r²SCAN could have missed a gap that needs such a distortion, or an order of the orbitals or charges.", "The ground state leaves out spin–orbit coupling, which is strong on Ru, and can change or remove the moments, and with them the order and any gap."]}, "run_times": {"this_property": ["The learned potential PET-OMat, first guess at the structure, which DFT may not use (12 atoms): 7 s on 4 vCPUs (AMD EPYC).", "The learned potential PET-OMat, screening and relaxations of candidate slabs, 4 runs: from 1.9 min (at most 168 atoms, 1 face) to 4.9 min (at most 96 atoms, 13 faces) on 16 vCPUs (AMD EPYC), summing to 11 min.", "r²SCAN relaxation in a fixed cell, 6 runs (spin-polarised, cell with vacuum): from 30 s (12 atoms, 100 k-points, 5 steps) to 18 min (48 atoms, 40 k-points, 7 steps) on 16 vCPUs, summing to 44 min.", "r²SCAN single point, 10 runs (spin-polarised): from 28 s (12 atoms, 196 k-points, cell with vacuum) to 13 min (48 atoms, 70 k-points, cell with vacuum) on 16 vCPUs, summing to 59 min.", "Together these used 30 vCPU-hours.", "These runs were for 6 cuts of its faces together."]}}